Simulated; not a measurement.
{"formula": "KI", "space_group": "Fm-3m", "property": "sound speeds, the Debye temperature, and rough estimates of the thermal conductivity", "method": {"name": "Christoffel's equation for sound, starting from the crystal as relaxed in PBE+D3", "program": "dft", "run_in": "PBE+D3", "by_quantity": ["Debye temperature, longitudinal speed of sound, transverse speed of sound: PBE+D3, from the elastic constants"], "in_general": "The elastic constants, from strained cells in the ground state's own method, give the speeds and the Debye temperature. Cahill's model gives the conductivity of a glass, and Slack's formula a rough one for the crystal, with no scattering calculated and the anharmonicity guessed from Poisson's ratio. In our test on 51 measured crystals, with r²SCAN's elastic constants, Slack's was typically off by a factor of 2.6, either way. The ground state's own program gives the stresses. Our own scripts fit the elastic constants to them, and apply the published formulas."}, "structure": {"cell": {"a": 7.005}, "sites": [["K", "4a", 0, 0, 0], ["I", "4b", 0.5, 0.5, 0.5]], "relaxed_in": "PBE+D3", "starting_structure": "a measured one from the Crystallography Open Database"}, "values": {"longitudinal_sound_speed_of_a_polycrystal_in_km/s": 2.6, "shear_sound_speed_of_a_polycrystal_in_km/s": 1.42, "Debye_mean_of_the_sound_speeds_in_km/s": 1.48, "highest_sound_speed_in_any_direction_in_km/s": 3.23, "lowest_sound_speed_in_any_direction_in_km/s": 1.02, "acoustic_impedance_of_a_polycrystal_in_MRayl": 8.3, "Debye_temperature_from_the_elastic_constants_in_K": 126, "least_lattice_thermal_conductivity_at_300_K_by_Cahill's_model_in_W/(m_K)": 0.24, "lattice_thermal_conductivity_at_300_K_by_Slack's_formula_in_W/(m_K)": 1.3}, "notes_on_the_results": {"notes": ["Sound, from the elastic constants by the DFT code's PBE+D3: in a polycrystal 2.60 km/s lengthwise and 1.42 in shear, from a bulk modulus of 13.1 GPa, a shear modulus of 6.5 GPa and a density of 3.21 g/cm³. Its acoustic impedance is 8.3 MRayl.", "The three waves' speeds in km/s are 3.23, 1.02 and 1.02 along a. Over all directions they range from 1.02 to 3.23.", "Debye temperature: 126 K, from a mean speed of 1.48 km/s, which is over the single crystal's directions and weights the slowest waves most.", "Cahill's model gives 0.24 W/(m K) at 300 K for the conductivity that its lattice would have as a glass, which is roughly the least that it could have.", "Slack's formula gives 1.3 W/(m K) at 300 K, for 2 atoms in the primitive cell and a Grüneisen parameter of 1.70, which is only guessed from Poisson's ratio, 0.29. No scattering of phonons was calculated."]}, "run_times": {"this_calculation": ["PBE+D3 relaxation in a fixed cell for the elastic constants, 2 runs (2 atoms, 6×6×6 k-mesh, 1 step): 6 to 10 s each on 4 vCPUs (Intel Xeon)."]}}